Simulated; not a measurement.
{"material": "amorphous Y₀.₈Mg₀.₂O₁.₄ on 4H-SiC", "family": "amorphous insulators on GaN and silicon carbide", "design": {"channel": "4H-SiC", "host": "Y", "guest": "Mg", "share": 0.2, "nitrogen": 0}, "what": "one cell of amorphous Y₀.₈Mg₀.₂O₁.₄", "formula": "Mg9Y36O63", "method": "Quenched from the melt with the learned potential PET-MAD, which also gave the vibrations, and relaxed with its cell in r²SCAN (our DFT code). The gap with vibrations is from one snapshot, so its difference from the gap at rest is noisy. A gap is at Γ. It passes over one filled level for every 20 anions, and up to as many empty ones that are spread over fewer than ten atoms. The optical permittivity is from r²SCAN in VASP.", "check_against_measurements": {"summary": "Barriers for holes were compared with 18 photoemission values from three groups, mostly of simple oxides on GaN. A change of insulator within one group's values was 0.63 eV off, against 1.03 eV for predicting no change, but among the metal oxides alone it was hardly better than predicting no change. Barriers for electrons failed the same check (1.6 eV off, no better than no change), and oxynitrides, the interface's own dipole and the other properties are unchecked.", "properties": {"barrier for holes": {"bar": "missed, with an error in a change of 0.63 eV, where 0.5 was allowed and predicting no change gives 1.03", "least_change_taken_as_resolved": "0.65 eV"}}, "failed": {"barrier for electrons": "an error in a change of 1.63 eV, against a bar of 0.50 and 1.60 for predicting no change"}}, "caveats": ["The hybrid's gaps of these glasses can miss those of real films by about 2 eV either way. Silica's is 9.9 eV against a measured 8.9 (Afanas'ev and Stesmans, 2000), and MgO's barriers on GaN are 2.3 eV for holes and 0.1 for electrons, against a measured 1.2 and 2.8 (Supardan and colleagues, 2019)."], "caution": "Some of these results are doubtful; see the notes after them.", "quench_ps": 13.8, "partly_crystallised": false, "density_g_cm3": 4.765, "optical_permittivity_zz": 3.713, "gap_ev": {"r2scan": 4.035, "hse06": 5.027, "dielectric_dependent_pbe0": 5.934, "dielectric_dependent_pbe0_with_vibrations": 5.674}, "cations": {"Mg": {"anions_around": 4.667, "median_bond_angstrom": 2.012}, "Y": {"anions_around": 6.25, "median_bond_angstrom": 2.296}}, "largest_force_left_ev_angstrom": 0.028, "structure_from_learned_potential": {"lattice_angstrom": [[11.623, 0.0, 0.0], [0.0, 11.623, 0.0], [0.0, 0.0, 11.623]], "sites_fractional": [["Mg", 0.0855, 0.6953, 0.1609], ["O", 0.8069, 0.0636, 0.5476], ["O", 0.0891, 0.3898, 0.6024], ["Mg", 0.7145, 0.4661, 0.9836], ["Y", 0.2694, 0.9128, 0.1013], ["O", 0.1981, 0.303, 0.2416], ["O", 0.0871, 0.83, 0.0476], ["Y", 0.1594, 0.3037, 0.4398], ["O", 0.4278, 0.1124, 0.8507], ["O", 0.9735, 0.0687, 0.7781], ["O", 0.5664, 0.6589, 0.482], ["O", 0.3671, 0.7853, 0.9487], ["O", 0.6743, 0.7184, 0.8407], ["O", 0.9311, 0.0603, 0.3023], ["Y", 0.2901, 0.4407, 0.1444], ["Mg", 0.0858, 0.673, 0.7273], ["Y", 0.4522, 0.986, 0.3997], ["O", 0.2198, 0.1883, 0.7186], ["Mg", 0.4471, 0.3905, 0.9371], ["Y", 0.9336, 0.9232, 0.1497], ["O", 0.5617, 0.9122, 0.7396], ["Mg", 0.5779, 0.5311, 0.1888], ["Y", 0.7769, 0.6922, 0.1189], ["Y", 0.2271, 0.4183, 0.7248], ["O", 0.7565, 0.8689, 0.2146], ["O", 0.0461, 0.6729, 0.5625], ["O", 0.9362, 0.6233, 0.2155], ["Y", 0.8731, 0.2255, 0.4632], ["O", 0.02, 0.814, 0.7827], ["O", 0.0503, 0.1669, 0.5347], ["O", 0.5495, 0.9434, 0.9809], ["O", 0.2298, 0.6049, 0.7663], ["Y", 0.0529, 0.9523, 0.9066], ["Y", 0.5828, 0.9587, 0.1611], ["O", 0.2483, 0.1323, 0.4072], ["Y", 0.6348, 0.7588, 0.6409], ["O", 0.1638, 0.054, 0.185], ["O", 0.9557, 0.0747, 0.0382], ["O", 0.8466, 0.575, 0.9863], ["Y", 0.2324, 0.0627, 0.5893], ["Mg", 0.3152, 0.1698, 0.24], ["O", 0.4811, 0.6675, 0.712], ["Mg", 0.6448, 0.7493, 0.3634], ["Y", 0.6346, 0.0552, 0.6449], ["Y", 0.8174, 0.1892, 0.9701], ["Y", 0.9397, 0.503, 0.608], ["O", 0.6175, 0.6227, 0.0573], ["Y", 0.4727, 0.2822, 0.4905], ["O", 0.1101, 0.329, 0.8638], ["O", 0.3703, 0.5314, 0.9852], ["Y", 0.431, 0.561, 0.5734], ["Y", 0.5152, 0.6427, 0.8992], ["Y", 0.1181, 0.9846, 0.3579], ["O", 0.8868, 0.5206, 0.4286], ["Y", 0.6879, 0.3838, 0.7214], ["O", 0.8154, 0.3522, 0.8785], ["O", 0.038, 0.8263, 0.2848], ["O", 0.2833, 0.9027, 0.6772], ["O", 0.4215, 0.5298, 0.2458], ["O", 0.4038, 0.0208, 0.2018], ["O", 0.7345, 0.3303, 0.3678], ["O", 0.7935, 0.7867, 0.4491], ["O", 0.6606, 0.1434, 0.0747], ["O", 0.8563, 0.3236, 0.6249], ["O", 0.2311, 0.0072, 0.9358], ["O", 0.4551, 0.2537, 0.3093], ["O", 0.6994, 0.6038, 0.2849], ["O", 0.7927, 0.8541, 0.712], ["O", 0.6263, 0.0696, 0.3149], ["O", 0.9281, 0.3256, 0.0961], ["Y", 0.8592, 0.6971, 0.836], ["O", 0.2892, 0.8811, 0.4042], ["Y", 0.0345, 0.201, 0.1889], ["Y", 0.9882, 0.449, 0.9561], ["Y", 0.2169, 0.7833, 0.5506], ["O", 0.0873, 0.9252, 0.5332], ["O", 0.5674, 0.4297, 0.5554], ["Y", 0.2381, 0.6544, 0.9555], ["Y", 0.6977, 0.5181, 0.4608], ["O", 0.4292, 0.104, 0.5666], ["O", 0.324, 0.3781, 0.5491], ["O", 0.9855, 0.3117, 0.3387], ["O", 0.6049, 0.9216, 0.5018], ["O", 0.6847, 0.4032, 0.14], ["O", 0.984, 0.5583, 0.7896], ["O", 0.7579, 0.5617, 0.6453], ["Y", 0.0191, 0.2374, 0.7105], ["Y", 0.2653, 0.1982, 0.9103], ["O", 0.3693, 0.3364, 0.8059], ["O", 0.8457, 0.8332, 0.9887], ["Y", 0.3945, 0.9234, 0.826], ["O", 0.3027, 0.6421, 0.4684], ["Y", 0.6224, 0.2463, 0.2319], ["O", 0.7079, 0.0934, 0.8413], ["Y", 0.701, 0.9046, 0.8775], ["Y", 0.3728, 0.703, 0.3075], ["Y", 0.8622, 0.4394, 0.2487], ["Mg", 0.5655, 0.1084, 0.9389], ["O", 0.3612, 0.2907, 0.0495], ["O", 0.5883, 0.4535, 0.8728], ["O", 0.2556, 0.728, 0.167], ["O", 0.5831, 0.2352, 0.6638], ["Mg", 0.4234, 0.2071, 0.7166], ["Y", 0.9357, 0.9451, 0.6439], ["O", 0.1288, 0.5397, 0.0639], ["Y", 0.946, 0.6993, 0.3969], ["Y", 0.764, 0.9661, 0.3907], ["O", 0.5166, 0.8267, 0.2867]]}, "structure_after_r2scan": {"lattice_angstrom": [[11.503, 0.395, -0.337], [0.395, 11.522, -0.44], [-0.337, -0.44, 11.679]], "sites_fractional": [["Mg", 0.0867, 0.6949, 0.1587], ["O", 0.8006, 0.0761, 0.5529], ["O", 0.0812, 0.374, 0.6077], ["Mg", 0.7302, 0.4841, 0.9655], ["Y", 0.2576, 0.9039, 0.1056], ["O", 0.2289, 0.2531, 0.121], ["O", 0.1109, 0.7931, 0.0097], ["Y", 0.1639, 0.2938, 0.4609], ["O", 0.4142, 0.1124, 0.8468], ["O", 0.9978, 0.0587, 0.7607], ["O", 0.557, 0.6587, 0.4716], ["O", 0.3736, 0.7863, 0.9637], ["O", 0.6776, 0.7293, 0.8333], ["O", 0.8942, 0.0589, 0.3245], ["Y", 0.3415, 0.4189, 0.144], ["Mg", 0.0917, 0.6729, 0.7467], ["Y", 0.4359, 0.9825, 0.404], ["O", 0.2238, 0.2011, 0.7092], ["Mg", 0.4871, 0.3927, 0.9332], ["Y", 0.8972, 0.9589, 0.1538], ["O", 0.5405, 0.9149, 0.7458], ["Mg", 0.5856, 0.5448, 0.1541], ["Y", 0.7962, 0.7012, 0.1374], ["Y", 0.2209, 0.418, 0.7357], ["O", 0.7376, 0.8797, 0.2196], ["O", 0.0593, 0.6491, 0.5782], ["O", 0.9572, 0.6027, 0.2219], ["Y", 0.8795, 0.2176, 0.4443], ["O", 0.9944, 0.8127, 0.7778], ["O", 0.0689, 0.1369, 0.5123], ["O", 0.5344, 0.9591, 0.987], ["O", 0.2415, 0.6022, 0.7909], ["Y", 0.0462, 0.9521, 0.9076], ["Y", 0.5661, 0.9648, 0.1675], ["O", 0.2908, 0.1577, 0.4004], ["Y", 0.6242, 0.7613, 0.6437], ["O", 0.1112, 0.0157, 0.1912], ["O", 0.9407, 0.0873, 0.0277], ["O", 0.8636, 0.5851, 0.9912], ["Y", 0.2438, 0.0527, 0.595], ["Mg", 0.3319, 0.1739, 0.2394], ["O", 0.4736, 0.6715, 0.7037], ["Mg", 0.6442, 0.7503, 0.37], ["Y", 0.6247, 0.052, 0.6607], ["Y", 0.7964, 0.2206, 0.9863], ["Y", 0.9361, 0.5061, 0.6112], ["O", 0.6432, 0.6376, 0.0442], ["Y", 0.4694, 0.2606, 0.4803], ["O", 0.1075, 0.3218, 0.8631], ["O", 0.4192, 0.5306, 0.0174], ["Y", 0.4316, 0.5489, 0.567], ["Y", 0.5228, 0.653, 0.8907], ["Y", 0.0826, 0.9729, 0.3662], ["O", 0.8894, 0.5216, 0.4299], ["Y", 0.6932, 0.3805, 0.7036], ["O", 0.8241, 0.3536, 0.8664], ["O", 0.9964, 0.8243, 0.2573], ["O", 0.2498, 0.9022, 0.6953], ["O", 0.4586, 0.5286, 0.2513], ["O", 0.3831, 0.0143, 0.2055], ["O", 0.7485, 0.3327, 0.3416], ["O", 0.7965, 0.7925, 0.4519], ["O", 0.6755, 0.1215, 0.105], ["O", 0.8583, 0.323, 0.6109], ["O", 0.221, 0.0175, 0.9509], ["O", 0.4309, 0.3008, 0.2897], ["O", 0.7099, 0.6033, 0.2744], ["O", 0.7635, 0.8949, 0.7141], ["O", 0.5823, 0.0962, 0.3419], ["O", 0.9395, 0.3347, 0.0902], ["Y", 0.8646, 0.7023, 0.8538], ["O", 0.2671, 0.9039, 0.4414], ["Y", 0.0589, 0.1988, 0.1563], ["Y", 0.0063, 0.4515, 0.9669], ["Y", 0.2052, 0.7728, 0.559], ["O", 0.0393, 0.8642, 0.5002], ["O", 0.5716, 0.4145, 0.5271], ["Y", 0.2577, 0.6464, 0.9786], ["Y", 0.694, 0.5119, 0.4454], ["O", 0.4273, 0.0951, 0.5781], ["O", 0.3286, 0.376, 0.5672], ["O", 0.0167, 0.2957, 0.3258], ["O", 0.5964, 0.9168, 0.5056], ["O", 0.691, 0.3915, 0.0998], ["O", 0.9957, 0.5563, 0.7974], ["O", 0.7488, 0.5631, 0.6347], ["Y", 0.0146, 0.2322, 0.712], ["Y", 0.2645, 0.2051, 0.9221], ["O", 0.3613, 0.3433, 0.835], ["O", 0.8426, 0.8436, 0.9982], ["Y", 0.3828, 0.925, 0.8414], ["O", 0.2994, 0.6368, 0.4613], ["Y", 0.6065, 0.2668, 0.2151], ["O", 0.6821, 0.1141, 0.8626], ["Y", 0.6887, 0.9218, 0.888], ["Y", 0.3877, 0.6929, 0.3189], ["Y", 0.8748, 0.438, 0.2477], ["Mg", 0.5427, 0.131, 0.9645], ["O", 0.4662, 0.2775, 0.0489], ["O", 0.5978, 0.4686, 0.8501], ["O", 0.2555, 0.7335, 0.1874], ["O", 0.5708, 0.2423, 0.6652], ["Mg", 0.412, 0.217, 0.7211], ["Y", 0.9196, 0.9311, 0.6395], ["O", 0.1626, 0.5229, 0.069], ["Y", 0.9549, 0.7001, 0.4047], ["Y", 0.7398, 0.9744, 0.4015], ["O", 0.5092, 0.8278, 0.2887]]}, "notes_on_the_results": {"known_limit": "Against 12 measured cases on GaN and SiC, ten of this method's conduction edges were within about 0.8 eV, as often high as low. MgO's was about 3 eV too low, and that of an oxide of Al and Ti 1.5 eV too high. So a change in the barrier for electrons between insulators was no better than predicting none. "}, "run_times": ["r²SCAN and HSE06 on the channel's crystal in our DFT code (8 atoms): 8 s on 16 vCPUs (Intel Xeon).", "melt, quench and vibrations of the glass with PET-MAD, 6 runs (108 atoms): 1,664 to 1,764 s each on 4 vCPUs (AMD EPYC).", "r²SCAN relaxation of the glass in our DFT code, 6 runs (108 atoms): 193 to 602 s each on 16 vCPUs (AMD EPYC, Intel Xeon).", "levels of the glass in our DFT code, once with HSE06 and twice with dielectric-dependent PBE0, 6 runs (108 atoms): 225 to 496 s each on 16 vCPUs (AMD EPYC, Intel Xeon).", "melt and quench of the insulator on the channel with PET-MAD, 10 runs (276 atoms): 1,029 to 1,886 s each on 16 vCPUs (AMD EPYC).", "r²SCAN relaxation of the stack in our DFT code, 10 runs (372 atoms): 174 to 323 s each on 16 vCPUs (AMD EPYC)."]}